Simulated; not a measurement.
{"case": "Ge in place of Si at the interface of WSi₂(110) on Si(001)", "method": "The results below are calculated by density functional theory, and not measured. Each follows the name of its functional. The learned potential PET-MAD relaxed 276 starting structures. From its lowest, r²SCAN in our DFT code (PAW, 500 eV, Gaussian smearing of 0.1 eV) relaxed 19 to 0.02 eV/Å on a shifted 3×2 k-mesh, and gave the listed sites' values on 6×4. The slab has a dipole correction. Its two ends are held, at the distance that PET-MAD's relaxation or else the clean cell gave, unless r²SCAN's stress across it was over 0.3 GPa and so reset that. HSE06, also in our DFT code, ran on the whole cell at r²SCAN's structures. Its value is its difference from r²SCAN on 3×2, added to r²SCAN's. Taking that on 2×1 instead moves the energies and shifts that are given by up to 0.01 eV. Band edges are the bulk crystal's in the same functional, placed in the cell by the potential at its atoms. For the lower density, only each region's lowest site, and any undistorted rival of a distorted one, were relaxed again by r²SCAN in a wider cell, with spin where they had it and values on 2×3. The meshes leave a change of under about 0.03 eV between the densities unresolved. A site has spin only where a moment is given. Nothing has spin–orbit coupling.", "check_against_measurements": "This method failed its check against measurements: r²SCAN missed 14 segregation and partition energies at silicides and germanides by 0.46 eV (root mean square), against 0.28 eV for guessing zero, though nearly all of those rest on one study each and about half weren't at equilibrium. Its shifts at the lowest site missed 22 measured changes in the effective barrier, mostly at unknown densities of dopant, by 0.26 eV, against 0.29 eV for guessing no change, and had the right sign for only 11 of the 15 that were 0.1 eV or more. No measurement tested the segregation energy from the semiconductor's interior, which site is lowest, the barriers themselves, or any value in HSE06 or at the lower density.", "numerical_checks": "In 24 cases at contacts, r²SCAN single points in VASP came within 0.08 eV of our DFT code's for one segregation energy each and any shift, and a finer k-mesh moved those by up to 0.04 eV. A longer search found no lower site for that energy but for a form of Se in Si that only a dense sheet can take. A slab thinner by a fifth moved four dopants' energies at one contact by up to 0.07 eV from the semiconductor's interior and 0.13 eV from the metal's.", "limits": "This is one ordered interface at 0 K, with one dopant atom in each cell. It has no steps, dislocations, vacancies, clusters or second phases, which can dominate a real sample, and nothing tests whether so much of the dopant would dissolve.", "interface": "Calculated figures here are r²SCAN's, unless another method is named. WSi₂ (C11b, space group I4/mmm, with a = 3.21 and c = 7.80 Å before straining) is laid with its (110) face on Si(001), and its [1 −1 1] direction along the semiconductor's [1 1 0]. The semiconductor has r²SCAN's own lattice, and the contact is strained to fit it, by +2.3% along that direction and −1.9% across it, with a shear strain of 0.3%. This orientation was picked because it fits a small cell, and needn't be the one in which a real film grows. The Si ends in a plane of 6 Si, with 2 bonds between those atoms. The next plane has 1 Si, and the one over it 10 Si and 5 W. At the interface, 1 Si lies off the contact's own sites, and is counted with it. The bonds from the semiconductor to the contact, up to 1.2 times the sum of the covalent radii, are 6 Si–W of 2.44 to 2.66 Å and 4 Si–Si of 2.41 to 2.55 Å. The slab has 29 Å of the semiconductor under 16 Å of the contact. The contact's far face is held on the strained crystal's sites, and is bare. Hydrogen closes every bond of the semiconductor's far face. The learned potential PET-MAD searched over where each crystal ends and how the two lie, with single atoms of W and Si added or removed, and r²SCAN relaxed 10 of its lowest structures. The lowest of those was taken. Short anneals with that potential then found no lower arrangement of the same atoms. The search may have missed a lower structure, and kept only abrupt ones, so any mixing or further reaction of the two crystals is left out. The structure wasn't compared with a measured one.", "definitions": "The segregation energy is that of the cell with Ge on the lowest site found at the interface, less that with it on the lowest found in one side's interior, both in place of Si. It is negative where the dopant prefers the interface, which reaches from about 3.6 Å under the boundary to 3.3 Å over it. The boundary is the height at which Si, below, meets WSi₂. The energies in sites count from that lowest site at the interface. Every cell is neutral and has one dopant, so in an interior too the dopants form a sheet. Its carriers can pass to the other side, 1 to 2 nm away, so that reference isn't a bulk crystal's at a set Fermi level. The shift is the doped cell's barrier for electrons less the clean cell's, from the electrostatic potential at the deep atoms of each side, so that it includes any band bending in the first 1 to 2 nm. The barrier for holes changes by as much the other way. A barrier lies between the Fermi level and a band edge of bulk Si, and is negative where the Fermi level is in that band. Ge was also tried in place of W or as an interstitial, with DFT only where the potential put that near the lowest. Sites that replace different atoms are compared at the chemical potentials that the crystals Si and WSi₂ set.", "dopant_density_in_1e14_per_cm2": 1.12, "segregation_energy_eV": {"from the interior of Si": {"r2SCAN": -0.11, "HSE06": -0.12}, "from the interior of WSi₂": {"r2SCAN": -0.87, "HSE06": -0.83}}, "electron_barrier_shift_eV": {"r2SCAN": -0.01, "HSE06": -0.01}, "lowest_site_at_the_interface": {"relaxed_in": "r2SCAN", "place": "the first atomic layer of Si", "sort": "in place of Si", "height_over_the_boundary_A": -0.2, "neighbours": "2 Si at 2.40 to 2.44 Å and 1 W at 2.49 Å", "replaces_atom": 190}, "partition_energy_eV": {"inside WSi₂ less inside Si": {"r2SCAN": 0.76, "HSE06": 0.71}}, "barriers_eV": {"r2SCAN": {"clean": {"for electrons": 0.59, "for holes": 0.19}, "doped": {"for electrons": 0.58, "for holes": 0.2}}, "HSE06": {"clean": {"for electrons": 0.83, "for holes": 0.32}, "doped": {"for electrons": 0.82, "for holes": 0.33}}}, "at_a_lower_density_in_r2SCAN": {"dopant_density_in_1e14_per_cm2": 0.56, "segregation_energy_eV": {"from the interior of Si": -0.11, "from the interior of WSi₂": -0.87}, "electron_barrier_shift_eV": -0.01, "neighbours_at_the_interface": "2 Si at 2.41 to 2.44 Å and 1 W at 2.49 Å"}, "sites": [{"relaxed_in": "r2SCAN", "place": "the interior of Si", "sort": "in place of Si", "height_over_the_boundary_A": -13.7, "neighbours": "4 Si at 2.39 Å", "replaces_atom": 64, "counts_as_the_interface": false, "energy_eV": {"r2SCAN": 0.11, "HSE06": 0.12}}, {"relaxed_in": "r2SCAN", "place": "the seventh atomic layer of Si", "sort": "in place of Si", "height_over_the_boundary_A": -8.3, "neighbours": "4 Si at 2.39 to 2.40 Å", "replaces_atom": 108, "counts_as_the_interface": false, "energy_eV": {"r2SCAN": 0.1}}, {"relaxed_in": "r2SCAN", "place": "the third atomic layer of Si", "sort": "in place of Si", "height_over_the_boundary_A": -2.8, "neighbours": "4 Si at 2.40 to 2.43 Å", "replaces_atom": 123, "counts_as_the_interface": true, "energy_eV": {"r2SCAN": 0.07, "HSE06": 0.09}, "electron_barrier_shift_eV": {"r2SCAN": 0.0, "HSE06": 0.0}}, {"relaxed_in": "r2SCAN", "place": "the second atomic layer of Si", "sort": "in place of Si", "height_over_the_boundary_A": -1.5, "neighbours": "4 Si at 2.37 to 2.44 Å", "replaces_atom": 113, "counts_as_the_interface": true, "energy_eV": {"r2SCAN": 0.08}, "electron_barrier_shift_eV": {"r2SCAN": 0.0}}, {"relaxed_in": "r2SCAN", "place": "the second atomic layer of Si", "sort": "in place of Si", "height_over_the_boundary_A": -1.4, "neighbours": "4 Si at 2.41 to 2.46 Å", "replaces_atom": 119, "counts_as_the_interface": true, "energy_eV": {"r2SCAN": 0.07}, "electron_barrier_shift_eV": {"r2SCAN": -0.03}}, {"relaxed_in": "r2SCAN", "place": "the first atomic layer of Si", "sort": "in place of Si", "height_over_the_boundary_A": -0.2, "neighbours": "2 Si at 2.40 to 2.44 Å and 1 W at 2.49 Å", "replaces_atom": 190, "counts_as_the_interface": true, "energy_eV": {"r2SCAN": 0.0, "HSE06": 0.0}, "electron_barrier_shift_eV": {"r2SCAN": -0.01, "HSE06": -0.01}}, {"relaxed_in": "r2SCAN", "place": "the interior of WSi₂", "sort": "in place of Si", "height_over_the_boundary_A": 8.9, "neighbours": "3 Si at 2.58 to 2.66 Å and 5 W at 2.59 to 2.66 Å", "replaces_atom": 218, "counts_as_the_interface": false, "energy_eV": {"r2SCAN": 0.87, "HSE06": 0.83}}], "change_in_an_electrons_potential_energy": {"about": "In r²SCAN, with the dopant on that lowest site: the median over the other atoms in slices of 4 Å, against the deep atoms of Si.", "height_over_the_boundary_A": [-29, -26, -22, -18, -14, -10, -6, -2, 2, 6, 10, 15], "eV": [0.0, 0.0, 0.0, 0.0, 0.0, 0.0, 0.0, 0.0, 0.01, 0.01, 0.01, 0.01]}, "structures": {"about": "Cartesian positions in Å, both relaxed in r²SCAN. The doped one has the lowest site at the interface, and began from PET-MAD's relaxed structure. Atoms count from 1.", "cell": [[-7.6993, 0.0, 0.0], [-3.8496, -11.5489, 0.0], [0.0, 0.0, 58.7165]], "boundary_z": 36.51, "held_atoms": [1, 2, 9, 10, 17, 18, 25, 26, 33, 34, 41, 42, 49, 50, 51, 52, 53, 54, 55, 56, 57, 58, 59, 60, 196, 198, 199, 200, 201, 202, 208, 210, 211, 212, 213, 214, 220, 222, 223, 224, 225, 226, 232, 234, 235, 236, 237, 238, 244, 246, 247, 248, 249, 250], "clean": ["Si -3.859 -9.932 7.873", "Si -5.785 -1.885 9.159", "Si -9.632 -11.513 10.518", "Si -3.857 -3.852 11.878", "Si -3.856 -1.927 13.238", "Si -1.930 -5.773 14.601", "Si -1.929 -3.848 15.961", "Si -7.703 -7.699 17.323", "Si -3.859 -6.082 7.873", "Si -9.634 -9.584 9.159", "Si -9.632 -7.663 10.518", "Si -3.857 -0.002 11.878", "Si -7.705 -9.626 13.239", "Si -1.930 -1.924 14.600", "Si -1.929 0.001 15.960", "Si -7.703 -3.848 17.323", "Si -7.709 -9.932 7.874", "Si -1.935 -1.885 9.159", "Si -5.782 -11.513 10.518", "Si -7.707 -3.852 11.878", "Si -7.705 -1.927 13.238", "Si -5.780 -5.773 14.601", "Si -5.778 -3.848 15.961", "Si -3.853 -7.699 17.323", "Si -7.709 -6.082 7.873", "Si -5.784 -9.584 9.159", "Si -5.782 -7.664 10.518", "Si -0.007 -0.002 11.878", "Si -3.856 -9.626 13.239", "Si -5.780 -1.924 14.599", "Si -5.779 0.001 15.960", "Si -3.853 -3.848 17.323", "Si -7.709 -2.233 7.873", "Si -5.784 -5.735 9.158", "Si -5.783 -3.814 10.518", "Si -3.857 -7.701 11.878", "Si -3.856 -5.776 13.239", "Si -9.630 -9.623 14.600", "Si -9.628 -7.698 15.961", "Si -3.853 0.001 17.321", "Si -3.860 -2.232 7.873", "Si -1.935 -5.735 9.158", "Si -1.933 -3.814 10.518", "Si -7.707 -7.701 11.878", "Si -7.705 -5.776 13.239", "Si -5.780 -9.623 14.600", "Si -5.778 -7.698 15.961", "Si -0.004 0.000 17.322", "H -3.859 -11.405 7.671", "H -3.859 -9.365 6.501", "H -3.859 -5.514 6.500", "H -3.860 -7.555 7.669", "H -7.709 -9.366 6.501", "H -7.709 -11.405 7.672", "H -7.709 -7.556 7.669", "H -7.709 -5.515 6.500", "H -7.709 -3.706 7.670", "H -7.709 -1.666 6.500", "H -3.860 -1.665 6.500", "H -3.859 -3.705 7.670", "Si -7.701 -5.773 18.683", "Si -5.776 -9.625 20.045", "Si -5.774 -7.700 21.403", "Si -3.850 -11.547 22.775", "Si -3.846 -9.618 24.134", "Si -5.771 -1.928 25.496", "Si -9.614 -11.547 26.852", "Si -3.850 -3.865 28.211", "Si -7.701 -1.923 18.684", "Si -5.776 -5.773 20.045", "Si -5.775 -3.847 21.405", "Si -3.849 -7.701 22.763", "Si -3.850 -5.778 24.123", "Si -9.616 -9.620 25.493", "Si -9.612 -7.689 26.847", "Si -7.691 -11.539 28.219", "Si -3.852 -5.773 18.683", "Si -9.626 -9.625 20.045", "Si -9.624 -7.700 21.402", "Si -3.848 0.000 22.772", "Si -7.694 -9.620 24.129", "Si -1.924 -1.926 25.498", "Si -5.771 -11.540 26.851", "Si -7.697 -3.874 28.206", "Si -3.852 -1.922 18.684", "Si -1.926 -5.773 20.045", "Si -1.926 -3.848 21.406", "Si -7.699 -7.699 22.763", "Si -7.699 -5.773 24.119", "Si -5.772 -9.613 25.496", "Si -5.778 -7.687 26.862", "Si -3.843 -11.544 28.205", "Si -7.701 -9.625 18.683", "Si -1.927 -1.923 20.046", "Si -1.924 0.001 21.410", "Si -7.699 -3.845 22.766", "Si -7.698 -1.924 24.135", "Si -5.777 -5.778 25.481", "Si -5.772 -3.863 26.847", "Si -3.836 -7.678 28.200", "Si -3.852 -9.625 18.683", "Si -5.776 -1.921 20.046", "Si -9.624 -11.547 21.411", "Si -3.850 -3.849 22.768", "Si -3.847 -1.927 24.133", "Si -1.922 -5.775 25.478", "Si -1.925 -3.862 26.849", "Si -7.703 -7.688 28.235", "Si -3.843 -1.934 29.552", "Si -1.915 -5.759 30.998", "Si -1.865 -3.809 32.357", "Si -7.686 -7.743 33.698", "Si -7.615 -5.819 35.029", "Si -5.830 -9.978 36.377", "Si -7.712 -9.616 29.594", "Si -1.910 -1.951 30.899", "Si -1.946 -0.008 32.196", "Si -7.570 -3.871 33.666", "Si -7.629 -1.985 35.102", "Si -7.695 -1.941 29.536", "Si -5.743 -5.791 30.966", "Si -5.698 -3.829 32.271", "Si -3.848 -7.702 33.745", "Si -3.809 -5.706 35.059", "Si -9.666 -10.299 36.232", "Si -3.846 -9.600 29.543", "Si -5.777 -1.930 30.890", "Si -5.871 -0.021 32.250", "Si -3.818 -3.772 33.709", "Si -3.863 -1.732 34.974", "Si -9.541 -5.638 36.378", "Si -3.825 -5.777 29.597", "Si -9.660 -9.606 30.946", "Si -9.631 -7.699 32.352", "Si -7.743 -11.502 33.479", "Si -7.717 -9.713 34.992", "Si -2.394 -0.835 36.584", "Si -7.690 -5.770 29.617", "Si -5.753 -9.601 30.909", "Si -5.754 -7.723 32.338", "Si -0.096 -0.054 33.645", "Si -3.905 -9.700 35.030", "Si -5.749 -1.143 36.285", "Si -4.733 -11.378 38.535", "W -2.192 -2.159 38.755", "Si -6.703 -10.239 40.854", "Si -3.483 -9.100 38.624", "W -4.146 -0.997 40.884", "Si -8.623 -9.089 43.136", "Si -5.411 -7.937 40.877", "W -9.902 -11.409 43.165", "Si -7.344 -6.800 43.137", "Si -4.757 -2.187 38.504", "W -6.052 -4.476 38.666", "Si -6.702 -0.994 40.865", "Si -7.362 -11.358 38.553", "W -7.973 -3.323 40.913", "Si -4.770 -11.390 43.148", "Si -9.256 -10.248 40.815", "W -2.205 -2.167 43.164", "Si -3.492 -9.110 43.139", "Si -4.733 -6.825 38.533", "W -6.044 -9.110 38.731", "Si -6.699 -5.640 40.864", "Si -3.510 -4.477 38.669", "W -7.990 -7.931 40.917", "Si -8.619 -4.470 43.154", "Si -5.409 -3.320 40.867", "W -9.910 -6.786 43.174", "Si -7.334 -2.177 43.144", "Si -8.592 -4.513 38.668", "W -9.892 -6.735 38.684", "Si -2.860 -3.321 40.901", "Si -7.336 -2.198 38.634", "W -4.142 -5.634 40.918", "Si -4.769 -2.151 43.139", "Si -1.560 -0.989 40.881", "W -6.057 -4.475 43.172", "Si -7.344 -11.418 43.130", "Si -8.620 -9.021 38.434", "W -9.916 -11.390 38.593", "Si -2.854 -7.940 40.876", "Si -7.331 -6.887 38.595", "W -4.119 -10.256 40.919", "Si -4.773 -6.778 43.153", "Si -9.274 -5.647 40.875", "W -6.057 -9.100 43.171", "Si -3.493 -4.490 43.149", "Si -1.346 -3.157 36.653", "Si -5.716 -5.312 36.401", "Si -2.846 -7.933 45.414", "W -4.130 -10.253 45.430", "Si -4.769 -6.777 47.685", "Si -9.265 -5.645 45.417", "W -6.054 -9.098 47.687", "Si -6.692 -5.619 49.948", "Si -3.489 -4.489 47.685", "W -7.977 -7.943 49.948", "Si -8.617 -4.464 52.216", "Si -5.412 -3.338 49.948", "W -9.902 -6.788 52.216", "Si -7.337 -2.183 52.217", "Si -6.697 -10.242 45.411", "W -4.129 -1.014 45.426", "Si -8.618 -9.087 47.683", "Si -5.417 -7.956 45.415", "W -9.903 -11.408 47.685", "Si -2.842 -7.928 49.948", "Si -7.339 -6.800 47.684", "W -4.127 -10.253 49.948", "Si -4.767 -6.774 52.216", "Si -9.262 -5.647 49.948", "W -6.052 -9.098 52.216", "Si -3.488 -4.493 52.217", "Si -2.845 -3.311 45.418", "W -4.131 -5.633 45.433", "Si -4.768 -2.155 47.685", "Si -1.564 -1.023 45.417", "W -6.053 -4.477 47.687", "Si -6.692 -0.999 49.948", "Si -7.339 -11.420 47.685", "W -7.977 -3.323 49.948", "Si -4.767 -11.393 52.216", "Si -9.262 -10.267 49.948", "W -2.203 -2.168 52.216", "Si -3.488 -9.112 52.217", "Si -6.694 -1.000 45.411", "W -7.981 -3.321 45.428", "Si -4.769 -11.395 47.685", "Si -9.264 -10.264 45.411", "W -2.204 -2.167 47.687", "Si -6.692 -10.238 49.948", "Si -3.489 -9.110 47.686", "W -4.127 -1.014 49.948", "Si -8.617 -9.083 52.216", "Si -5.412 -7.957 49.948", "W -9.902 -11.408 52.216", "Si -7.337 -6.802 52.217", "Si -6.695 -5.622 45.413", "W -7.981 -7.943 45.430", "Si -8.618 -4.466 47.685", "Si -5.414 -3.333 45.413", "W -9.903 -6.788 47.688", "Si -2.842 -3.309 49.948", "Si -7.338 -2.179 47.685", "W -4.127 -5.633 49.948", "Si -4.767 -2.154 52.216", "Si -1.563 -1.028 49.948", "W -6.052 -4.478 52.216", "Si -7.337 -11.422 52.217"], "doped": ["Si -3.859 -9.932 7.844", "Si -5.785 -1.885 9.129", "Si -9.634 -11.513 10.489", "Si -3.860 -3.853 11.849", "Si -3.860 -1.928 13.209", "Si -1.935 -5.775 14.572", "Si -1.935 -3.850 15.933", "Si -7.709 -7.701 17.295", "Si -3.859 -6.082 7.843", "Si -9.634 -9.584 9.129", "Si -9.634 -7.664 10.489", "Si -3.860 -0.003 11.849", "Si -7.709 -9.627 13.210", "Si -1.935 -1.925 14.571", "Si -1.935 -0.001 15.931", "Si -7.709 -3.850 17.294", "Si -7.709 -9.932 7.844", "Si -1.935 -1.885 9.129", "Si -5.784 -11.513 10.489", "Si -7.709 -3.853 11.849", "Si -7.709 -1.928 13.209", "Si -5.785 -5.775 14.572", "Si -5.784 -3.850 15.933", "Si -3.860 -7.701 17.295", "Si -7.709 -6.082 7.843", "Si -5.784 -9.584 9.129", "Si -5.784 -7.664 10.489", "Si -0.010 -0.003 11.849", "Si -3.860 -9.627 13.210", "Si -5.785 -1.925 14.571", "Si -5.785 -0.001 15.932", "Si -3.860 -3.850 17.295", "Si -7.709 -2.233 7.843", "Si -5.784 -5.735 9.128", "Si -5.785 -3.815 10.488", "Si -3.860 -7.702 11.849", "Si -3.860 -5.777 13.210", "Si -9.634 -9.624 14.571", "Si -9.634 -7.700 15.933", "Si -3.860 -0.001 17.293", "Si -3.860 -2.232 7.843", "Si -1.935 -5.735 9.128", "Si -1.935 -3.815 10.488", "Si -7.709 -7.702 11.849", "Si -7.709 -5.777 13.210", "Si -5.785 -9.624 14.571", "Si -5.785 -7.700 15.933", "Si -0.010 -0.002 17.293", "H -3.859 -11.405 7.641", "H -3.859 -9.365 6.471", "H -3.859 -5.514 6.470", "H -3.860 -7.555 7.639", "H -7.709 -9.365 6.471", "H -7.709 -11.405 7.642", "H -7.709 -7.555 7.639", "H -7.709 -5.515 6.470", "H -7.709 -3.706 7.641", "H -7.709 -1.666 6.471", "H -3.860 -1.665 6.471", "H -3.859 -3.705 7.640", "Si -7.709 -5.776 18.655", "Si -5.785 -9.628 20.017", "Si -5.784 -7.702 21.375", "Si -3.860 -11.550 22.747", "Si -3.858 -9.621 24.106", "Si -5.783 -1.932 25.468", "Si -9.629 -11.549 26.822", "Si -3.864 -3.868 28.185", "Si -7.709 -1.925 18.656", "Si -5.784 -5.775 20.016", "Si -5.784 -3.850 21.377", "Si -3.859 -7.703 22.736", "Si -3.862 -5.781 24.097", "Si -9.629 -9.622 25.464", "Si -9.626 -7.693 26.822", "Si -7.706 -11.543 28.189", "Si -3.860 -5.775 18.655", "Si -9.634 -9.628 20.017", "Si -9.634 -7.702 21.375", "Si -3.858 -0.003 22.745", "Si -7.706 -9.623 24.102", "Si -1.936 -1.930 25.470", "Si -5.785 -11.545 26.822", "Si -7.710 -3.876 28.181", "Si -3.860 -1.925 18.656", "Si -1.935 -5.776 20.016", "Si -1.936 -3.851 21.378", "Si -7.709 -7.702 22.735", "Si -7.711 -5.776 24.092", "Si -5.784 -9.617 25.469", "Si -5.792 -7.691 26.836", "Si -3.857 -11.548 28.175", "Si -7.709 -9.627 18.655", "Si -1.935 -1.925 20.018", "Si -1.934 -0.002 21.382", "Si -7.709 -3.848 22.738", "Si -7.710 -1.928 24.107", "Si -5.789 -5.782 25.455", "Si -5.786 -3.867 26.820", "Si -3.851 -7.683 28.176", "Si -3.860 -9.627 18.655", "Si -5.784 -1.924 20.018", "Si -9.634 -11.550 21.383", "Si -3.861 -3.853 22.740", "Si -3.859 -1.931 24.105", "Si -1.935 -5.778 25.452", "Si -1.938 -3.865 26.824", "Si -7.717 -7.692 28.209", "Si -3.861 -1.935 29.524", "Si -1.931 -5.764 30.971", "Si -1.885 -3.803 32.317", "Si -7.710 -7.758 33.667", "Si -7.692 -5.820 34.969", "Si -5.845 -9.974 36.368", "Si -7.727 -9.622 29.566", "Si -1.927 -1.945 30.865", "Si -1.962 -0.012 32.176", "Si -7.599 -3.864 33.633", "Si -7.653 -1.989 35.090", "Si -7.708 -1.942 29.509", "Si -5.759 -5.795 30.943", "Si -5.715 -3.832 32.249", "Si -3.860 -7.721 33.711", "Si -3.797 -5.718 35.000", "Si -9.681 -10.308 36.220", "Si -3.863 -9.608 29.517", "Si -5.792 -1.932 30.868", "Si -5.885 -0.027 32.234", "Si -3.827 -3.768 33.680", "Si -3.875 -1.737 34.968", "Si -9.573 -5.642 36.372", "Si -3.842 -5.781 29.571", "Si -9.675 -9.620 30.915", "Si -9.648 -7.712 32.315", "Si -7.757 -11.508 33.468", "Si -7.733 -9.717 34.980", "Si -2.401 -0.835 36.579", "Si -7.704 -5.774 29.592", "Si -5.771 -9.608 30.885", "Si -5.773 -7.728 32.312", "Si -0.112 -0.060 33.627", "Si -3.920 -9.707 35.016", "Si -5.767 -1.147 36.273", "Si -4.731 -11.379 38.533", "W -2.189 -2.160 38.751", "Si -6.699 -10.242 40.852", "Si -3.479 -9.101 38.616", "W -4.141 -0.998 40.884", "Si -8.620 -9.090 43.136", "Si -5.407 -7.941 40.881", "W -9.899 -11.410 43.164", "Si -7.341 -6.802 43.138", "Si -4.756 -2.187 38.506", "W -6.048 -4.477 38.672", "Si -6.698 -0.996 40.864", "Si -7.361 -11.361 38.549", "W -7.970 -3.325 40.912", "Si -4.767 -11.391 43.147", "Si -9.253 -10.250 40.815", "W -2.202 -2.168 43.164", "Si -3.488 -9.111 43.139", "Si -4.729 -6.828 38.563", "W -6.041 -9.113 38.729", "Si -6.696 -5.641 40.866", "Si -3.504 -4.480 38.672", "W -7.985 -7.933 40.916", "Si -8.616 -4.471 43.153", "Si -5.405 -3.321 40.866", "W -9.907 -6.787 43.174", "Si -7.332 -2.177 43.144", "Si -8.588 -4.510 38.667", "W -9.888 -6.736 38.684", "Si -2.855 -3.321 40.900", "Si -7.333 -2.198 38.635", "W -4.137 -5.635 40.921", "Si -4.767 -2.152 43.139", "Si -1.556 -0.991 40.879", "W -6.055 -4.476 43.171", "Si -7.341 -11.419 43.130", "Si -8.617 -9.023 38.441", "W -9.914 -11.393 38.589", "Si -2.849 -7.942 40.875", "Si -7.324 -6.889 38.594", "W -4.115 -10.257 40.917", "Si -4.770 -6.779 43.154", "Si -9.268 -5.649 40.873", "W -6.055 -9.101 43.171", "Si -3.490 -4.490 43.151", "Si -1.377 -3.166 36.639", "Ge -5.748 -5.279 36.334", "Si -2.844 -7.934 45.413", "W -4.128 -10.253 45.429", "Si -4.768 -6.777 47.685", "Si -9.263 -5.645 45.417", "W -6.052 -9.099 47.687", "Si -6.692 -5.619 49.948", "Si -3.488 -4.489 47.685", "W -7.977 -7.943 49.948", "Si -8.617 -4.464 52.216", "Si -5.412 -3.338 49.948", "W -9.902 -6.788 52.216", "Si -7.337 -2.183 52.217", "Si -6.695 -10.242 45.411", "W -4.126 -1.015 45.426", "Si -8.617 -9.087 47.683", "Si -5.415 -7.957 45.415", "W -9.902 -11.408 47.685", "Si -2.842 -7.928 49.948", "Si -7.338 -6.800 47.684", "W -4.127 -10.253 49.948", "Si -4.767 -6.774 52.216", "Si -9.262 -5.647 49.948", "W -6.052 -9.098 52.216", "Si -3.488 -4.493 52.217", "Si -2.843 -3.312 45.418", "W -4.129 -5.633 45.433", "Si -4.767 -2.156 47.685", "Si -1.562 -1.023 45.416", "W -6.052 -4.478 47.686", "Si -6.692 -0.999 49.948", "Si -7.337 -11.420 47.685", "W -7.977 -3.323 49.948", "Si -4.767 -11.393 52.216", "Si -9.262 -10.267 49.948", "W -2.203 -2.168 52.216", "Si -3.488 -9.112 52.217", "Si -6.692 -1.000 45.411", "W -7.979 -3.322 45.428", "Si -4.767 -11.395 47.685", "Si -9.262 -10.265 45.411", "W -2.203 -2.168 47.686", "Si -6.692 -10.238 49.948", "Si -3.488 -9.111 47.685", "W -4.127 -1.014 49.948", "Si -8.617 -9.083 52.216", "Si -5.412 -7.957 49.948", "W -9.902 -11.408 52.216", "Si -7.337 -6.802 52.217", "Si -6.693 -5.622 45.413", "W -7.979 -7.944 45.429", "Si -8.616 -4.466 47.685", "Si -5.412 -3.333 45.413", "W -9.902 -6.788 47.687", "Si -2.842 -3.309 49.948", "Si -7.337 -2.179 47.685", "W -4.127 -5.633 49.948", "Si -4.767 -2.154 52.216", "Si -1.563 -1.028 49.948", "W -6.052 -4.478 52.216", "Si -7.337 -11.422 52.217"]}, "run_times": ["r²SCAN relaxation in our DFT code, 20 runs (250 to 251 atoms): 371 to 595 s each on 16 vCPUs (AMD EPYC).", "search of the dopant's sites with the learned potential PET-MAD (250 atoms): 1,316 s on 16 vCPUs (AMD EPYC).", "r²SCAN single point in our DFT code, 15 runs (2 to 250 atoms): 3 to 878 s each on 16 vCPUs (AMD EPYC).", "r²SCAN single point in our DFT code, 11 runs (250 to 500 atoms): 261 to 825 s each on 32 vCPUs (AMD EPYC).", "HSE06 single point in our DFT code, 9 runs (250 atoms): 129 to 485 s each on 32 vCPUs (AMD EPYC).", "HSE06 single point in our DFT code (250 atoms): 229 s on 16 vCPUs (AMD EPYC).", "r²SCAN relaxation in our DFT code, 4 runs (500 atoms): 654 to 988 s each on 32 vCPUs (AMD EPYC).", "r²SCAN band edges of a bulk crystal in our DFT code, 2 runs (2 atoms): 5 s each on 16 vCPUs (AMD EPYC).", "HSE06 band edges of a bulk crystal in our DFT code (2 atoms): 7 s on 16 vCPUs (AMD EPYC)."]}